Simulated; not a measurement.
{"formula": "Nb2Rh2GaBi", "space_group": "I-42d", "property": "electric field gradients and quadrupole couplings", "method": {"name": "r²SCAN", "program": "dft", "known_error": "In our tests on 74 crystals, 83 quadrupole couplings of various elements lay typically 10% from the measured ones, and within 25% four times in five, though small ones can be far off."}, "notes": ["The gradients are for atoms at rest. Vzz is the tensor's principal value of largest size. A coupling is the size of eQVzz/h, for the isotope's tabulated quadrupole moment Q (Stone, IAEA, INDC(NDS)-0833, 2021, and for Bi arXiv:2503.19488). The gradients are calculated with harder PAW data than usual, which can change the gradients at elements other than Bi by about a tenth.", "Spin–orbit coupling is left out, which can move the gradients at and beside Bi. In our tests it moved some heavy elements' by next to nothing, and Bi's in Bi₂Se₃ by over half.", "The remaining notes are on the crystal's structure and ground state.", "In an intermetallic compound, boride, carbide or silicide of a transition metal, the gap in r²SCAN can be too wide as well as too narrow."], "caution": "Some of these results are doubtful; see the notes after them.", "values": {"sites": {"Nb": {"Vzz_1e21_V_per_m2": -3.22, "asymmetry": 0.96, "isotope": "93Nb", "quadrupole_coupling_size_MHz": 24.9, "highest_NQR_line_MHz": 3.82}, "Rh": {"Vzz_1e21_V_per_m2": -7.22, "asymmetry": 0.95}, "Ga": {"Vzz_1e21_V_per_m2": -1.29, "asymmetry": 0.0, "isotope": "69Ga", "quadrupole_coupling_size_MHz": 5.33, "highest_NQR_line_MHz": 2.66}, "Bi": {"Vzz_1e21_V_per_m2": 5.17, "asymmetry": 0.0, "Vzz_axis": "along c", "isotope": "209Bi", "quadrupole_coupling_size_MHz": 52.7, "highest_NQR_line_MHz": 8.79}}}, "structure": {"cell": {"a": 6.135, "c": 12.218}, "sites": [["Nb", "8c", 0, 0, 0.2425], ["Rh", "8d", 0.2362, 0.25, 0.125], ["Ga", "4a", 0, 0, 0], ["Bi", "4b", 0, 0, 0.5]], "relaxed_in": "r²SCAN", "starting_structure": "a calculated one from the Open Quantum Materials Database"}, "ground_state": {"method": "r²SCAN", "program": "dft", "energy_above_hull_meV_per_atom": 49, "magnetic_order": "none"}, "notes_on_the_results": {"notes": ["By Löwdin's projections, Bi's p orbital along the axis of Vzz holds 1.17 electrons, and the two across it 1.17 each on average. These counts move charge from anions to cations, so they compare only between sites with like neighbours, and to about 0.03 electron. In our tests an imbalance of under 0.2 electron followed the gradient poorly.", "Where the asymmetry is near 1, Vzz's sign and axis say little."]}, "run_times": {"this_property": ["r²SCAN single point with electric field gradients (12 atoms, 200 k-points, 800 eV cutoff): 66 s on 4 vCPUs (AMD EPYC).", "r²SCAN single point (12 atoms, 200 k-points): 30 s on 4 vCPUs (AMD EPYC).", "Together these used 6.4 vCPU-minutes."]}}